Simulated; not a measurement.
{"series": "Al(C2H5)Br2* → AlBr2* + C2H5*, on the clean faces of conductors", "what_changes": "the face", "about": "These values are gathered from the members' own records, and the series may have further members that aren't given here. A pair of members is compared in the methods that have both. The methods disagree on it if two put it in opposite orders, each by more than any stated margin, and it's otherwise too close to tell if one is within that margin. Signs are counted likewise. A percentage is null where the mean size is within the margin. Agreement between methods doesn't show that they're right.", "quantities": [{"quantity": "the reaction's energy, in eV", "methods_and_checks": ["Plane-wave PAW DFT. rev-vdW-DF2 made the structures and vibrations, from starts that learned potentials proposed, and r²SCAN+rVV10, optB88-vdW and RPBE are single points on those structures. optB88-vdW is close kin to rev-vdW-DF2, so their agreement shows little, and RPBE has no dispersion, so it binds large fragments too weakly. A star marks what is adsorbed. Each fragment is alone in its cell on a clean face, where a film that grows is crowded and rough. Energies are electronic, with no zero-point energy unless they say so. Against 9 binding energies of H, O and small molecules on Ru, Rh and Ir, derived from measurements, the mean absolute error was 0.33 eV (29% of the mean size) in rev-vdW-DF2, 0.49 (43%) in r²SCAN+rVV10, 0.33 (29%) in optB88-vdW and 0.29 (25%) in RPBE. In rev-vdW-DF2, all of them were too strong. RPBE's error is mostly that of NH₃ and two alkanes, which it binds too weakly or not at all. In rev-vdW-DF2, 7 differences between them of over 0.2 eV (0.61 on average) were 25% off, and 100% had the right sign. So rev-vdW-DF2 missed our pass mark (0.2 eV and 25%, with differences under 50% off and 85% right in sign). Trends between faces are barely tested. No measured case had a halogen, a precursor or a large ligand, or was on Mo or a compound. In all 26 whole reactions that were checked against tabulated enthalpies (of metal halides, carbonyls and RuO₄), all four methods put the way from the gaseous precursor to the film too far uphill, by a mean 1.6 to 1.9 eV a molecule (47% to 57% of the mean size). Their spread doesn't show this error, and how it's shared among the steps is unknown."], "members": [{"member": "Al₃Sc(111)", "rev-vdW-DF2": 0.36, "r²SCAN+rVV10": 0.27, "optB88-vdW": 0.41, "RPBE": 0.34}, {"member": "Al₃Ta(110)", "rev-vdW-DF2": 0.53, "r²SCAN+rVV10": 0.62, "optB88-vdW": 0.53, "RPBE": 0.44}, {"member": "Al₃Ti(110)", "rev-vdW-DF2": 0.26, "r²SCAN+rVV10": 0.31, "optB88-vdW": 0.27, "RPBE": 0.14}, {"member": "D0₂₃-ZrAl₃(110)", "rev-vdW-DF2": 0.23, "r²SCAN+rVV10": 0.29, "optB88-vdW": 0.25, "RPBE": 0.11}, {"member": "γ-TiAl(110)", "rev-vdW-DF2": 0.23, "r²SCAN+rVV10": 0.26, "optB88-vdW": 0.23, "RPBE": 0.1}], "agreement": {"margin": 0.05, "all methods but RPBE": {"on_each_member's_sign": {"agree": 5, "disagree": 0}, "on_each_pair's_order": {"agree": 4, "disagree": 0, "too_close_to_tell": 6}}, "all methods": {"on_each_member's_sign": {"agree": 5, "disagree": 0}, "on_each_pair's_order": {"agree": 4, "disagree": 0, "too_close_to_tell": 6}}, "r²SCAN+rVV10 against rev-vdW-DF2": {"on_each_member's_sign": {"agree": 5, "disagree": 0}, "on_each_pair's_order": {"agree": 4, "disagree": 0, "too_close_to_tell": 6}, "mean_difference": 0.028, "mean_absolute_difference_as_percent_of_the_mean_size": 19.9, "mean_absolute_difference_in_changes_between_members_as_percent_of_their_mean_size": 53.4}, "optB88-vdW against rev-vdW-DF2": {"on_each_member's_sign": {"agree": 5, "disagree": 0}, "on_each_pair's_order": {"agree": 7, "disagree": 0, "too_close_to_tell": 3}, "mean_difference": 0.016, "mean_absolute_difference_as_percent_of_the_mean_size": 5.0, "mean_absolute_difference_in_changes_between_members_as_percent_of_their_mean_size": 16.4}, "RPBE against rev-vdW-DF2": {"on_each_member's_sign": {"agree": 5, "disagree": 0}, "on_each_pair's_order": {"agree": 7, "disagree": 0, "too_close_to_tell": 3}, "mean_difference": -0.096, "mean_absolute_difference_as_percent_of_the_mean_size": 29.8, "mean_absolute_difference_in_changes_between_members_as_percent_of_their_mean_size": 34.2}}}, {"quantity": "the barrier, as the rise from the reactants to the highest of them, the top and the products, in eV", "methods_and_checks": ["Plane-wave PAW DFT. rev-vdW-DF2 made the structures and vibrations, from starts that learned potentials proposed, and r²SCAN+rVV10, optB88-vdW and RPBE are single points on those structures. optB88-vdW is close kin to rev-vdW-DF2, so their agreement shows little, and RPBE has no dispersion, so it binds large fragments too weakly. A star marks what is adsorbed. Each fragment is alone in its cell on a clean face, where a film that grows is crowded and rough. Energies are electronic, with no zero-point energy unless they say so. Against 15 barriers of small molecules on Ru, Rh, Ir and NiAl, derived from measurements (three are those of functionals that match molecular beams, one of them RPBE), the mean absolute error was 0.41 eV (46% of the mean size) in rev-vdW-DF2, 0.50 (55%) in r²SCAN+rVV10, 0.35 (39%) in optB88-vdW and 0.16 (18%) in RPBE. On average rev-vdW-DF2 put the 7 from the gas 0.56 eV (77%) too low, the 5 splittings on the surface 0.29 eV (31%) too low and the 3 recombinations 0.28 eV (22%) too high. In rev-vdW-DF2, 29 differences between them of over 0.2 eV (0.87 on average) were 58% off, and 86% had the right sign. So rev-vdW-DF2 missed our pass mark (0.2 eV and 25%, with differences under 50% off and 85% right in sign). RPBE met it. Trends between faces are barely tested. No measured case had a halogen, a precursor or a large ligand, or was on Mo or a silicide. In all 26 whole reactions that were checked against tabulated enthalpies (of metal halides, carbonyls and RuO₄), all four methods put the way from the gaseous precursor to the film too far uphill, by a mean 1.6 to 1.9 eV a molecule (47% to 57% of the mean size). Their spread doesn't show this error, and how it's shared among the steps is unknown."], "members": [{"member": "Al₃Sc(111)", "rev-vdW-DF2": 0.98, "r²SCAN+rVV10": 0.94, "optB88-vdW": 1.02, "RPBE": 1.03}, {"member": "Al₃Ta(110)", "note": "The saddle's mode hardly changes the reacting Al–C distance, so it's mainly another motion, such as a turn, a slide or an approach to the slab.", "rev-vdW-DF2": 0.6, "r²SCAN+rVV10": 0.68, "optB88-vdW": 0.61, "RPBE": 0.7}, {"member": "Al₃Ti(110)", "rev-vdW-DF2": 0.35, "r²SCAN+rVV10": 0.33, "optB88-vdW": 0.39, "RPBE": 0.43}, {"member": "D0₂₃-ZrAl₃(110)", "note": "The saddle's mode hardly changes the reacting Al–C distance, so it's mainly another motion, such as a turn, a slide or an approach to the slab.", "rev-vdW-DF2": 0.33, "r²SCAN+rVV10": 0.3, "optB88-vdW": 0.37, "RPBE": 0.38}, {"member": "γ-TiAl(110)", "rev-vdW-DF2": 0.28, "r²SCAN+rVV10": 0.28, "optB88-vdW": 0.3, "RPBE": 0.33}], "agreement": {"margin": 0.05, "all methods but RPBE": {"on_each_member's_sign": {"agree": 5, "disagree": 0}, "on_each_pair's_order": {"agree": 7, "disagree": 0, "too_close_to_tell": 3}}, "all methods": {"on_each_member's_sign": {"agree": 5, "disagree": 0}, "on_each_pair's_order": {"agree": 7, "disagree": 0, "too_close_to_tell": 3}}, "r²SCAN+rVV10 against rev-vdW-DF2": {"on_each_member's_sign": {"agree": 5, "disagree": 0}, "on_each_pair's_order": {"agree": 7, "disagree": 0, "too_close_to_tell": 3}, "mean_difference": -0.002, "mean_absolute_difference_as_percent_of_the_mean_size": 6.7, "mean_absolute_difference_in_changes_between_members_as_percent_of_their_mean_size": 16.2}, "optB88-vdW against rev-vdW-DF2": {"on_each_member's_sign": {"agree": 5, "disagree": 0}, "on_each_pair's_order": {"agree": 8, "disagree": 0, "too_close_to_tell": 2}, "mean_difference": 0.03, "mean_absolute_difference_as_percent_of_the_mean_size": 5.9, "mean_absolute_difference_in_changes_between_members_as_percent_of_their_mean_size": 4.8}, "RPBE against rev-vdW-DF2": {"on_each_member's_sign": {"agree": 5, "disagree": 0}, "on_each_pair's_order": {"agree": 8, "disagree": 0, "too_close_to_tell": 2}, "mean_difference": 0.066, "mean_absolute_difference_as_percent_of_the_mean_size": 13.0, "mean_absolute_difference_in_changes_between_members_as_percent_of_their_mean_size": 7.8}}}]}